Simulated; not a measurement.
{"what": "Decomposition of Ir(C2H4)2Cp in the gas", "formula": "IrC9H13", "abbreviations": {"Cp": "cyclopentadienyl, C5H5"}, "about": "The first step by which one uncharged molecule falls into two, in the gas, which competes with atomic layer deposition. Routes of several steps, chains of radicals, reactions between molecules and those on surfaces weren't searched, and any of them can be far faster. The molecule is a precursor, a co-reactant or a possible by-product of a cycle that deposits a conductor, and may never have been made. Formulas show which atoms are joined, and no multiple bonds.", "method": {"program": "The DFT code, in Gaussian basis sets, with all electrons and scalar relativity (X2C), but for the values that are marked as in plane waves.", "search": "The learned potential OrbMol-v2 searched each species' shapes, conformers and spins. It also ranked the breaking of every bond outside a ring, and the usual eliminations, in which an atom or group moves through a ring of up to six to another that then leaves. It sought the saddles of up to six with low products. DFT followed the loss of each ligand from a metal, and what the potential found likeliest of the rest. Retro-ene steps, those that break two bonds of a ring, and most within one alkyl group weren't searched.", "structures": "The lowest few forms of each low spin, and the saddles, were relaxed in PBE0-D3(BJ), which also gave the harmonic vibrations. That used x2c-TZVPPall on C and H, and the energies' basis on other atoms.", "energies": "Single points on those structures, each with a search for lower electronic states, in x2c-TZVPPall (quadruple zeta from K on) with added diffuse functions, and with no counterpoise correction. Open shells are unrestricted, and so is a singlet where that lowers it. Each species has the spin that is lowest in ωB97M-V, which is the main method, and a saddle has the molecule's. ωB97M(2) is a double hybrid, which can fail badly for a partly filled d shell.", "CCSD(T)": "On restricted Hartree–Fock orbitals, in x2c-TZVPPall, plus MP2's change on going to x2c-QZVPPall with added diffuse functions. Hf to Hg instead have cc-pwCVTZ-PP and cc-pwCVQZ-PP, with core potentials. The valence is correlated, with any shells just under it. It isn't extrapolated to a complete basis.", "plane_waves": "Four functionals that are used on metals' surfaces are shown for comparison, and enter no rate. They are PAW single points on the same structures and spins, with 10 Å or more between periodic images, and cutoffs centred on 510 or 570 eV. RPBE has no dispersion, and optB88-vdW is close kin to rev-vdW-DF2, so their agreement shows little.", "thermal_terms": "An ideal gas of rigid rotors with unscaled harmonic vibrations, in one conformer. The entropy of modes under about 100 cm⁻¹ is damped by Grimme's formula. All the methods share these terms, and the spin–orbit shift.", "charges_and_bond_orders": "Intrinsic charges come from the DFT code's own form of intrinsic atomic orbitals, and bond orders are Wiberg–Mayer indices in similar orbitals.", "rates": "A channel with a saddle has transition-state theory's rate, with no tunnelling. One without is a rough ceiling, as no path was calculated: the equilibrium constant, times the rate at which its products would rejoin at every collision of hard spheres 5 Å across. That ceiling and kT/h cap every channel. A barrier to rejoining, a change of spin or the need to line up can make the real rate lower by powers of ten. Each is then slowed to 100 Pa of N2 by Lindemann and Hinshelwood's formula, with strong collisions and harmonic states. They're forward rates alone, and an error of 10 kJ/mol changes one 8-fold at 300 °C. The shared entropies' error can be tenfold too, and isn't in the spread."}, "check_against_measurements": "On 25 measured binding enthalpies of neutral ligands (mostly CO on transition metals, and amines and ethers on group 13), ωB97M-V is off by a mean of 13 kJ/mol (12%), and misses the marks that were set beforehand. On 30 measured transition metals' bond enthalpies (nearly all to F, Cl or methyl, and none of them to Zr or Hf), ωB97M-V is off by a mean of 18 kJ/mol (4.8%), and passes the marks that were set beforehand. Those had too few cases like this molecule's fastest channel to check it. Against 5 measured rates of silanes' and aluminium alkyls' eliminations at high pressure, the rates were off by a mean factor of 18.1 in ωB97M-V, 19.8 in PBE0-D3(BJ) and 86.0 in r²SCAN-D4. As free-energy barriers, in ωB97M-V, 8 differences between them of over 0.2 eV (0.68 on average) were 29% off, and 100% had the right sign. So ωB97M-V missed our pass mark (tenfold, with differences under 50% off and 85% right in sign). No transition metal's rate was checked, nor the slowing at low pressure.", "searched": {"starts_of_the_molecule": 42, "channels_ranked_by_the_learned_potential": 6, "saddles_sought": 0, "saddles_that_it_found": 0}, "doubts": ["Some of these results are doubtful; see the notes after them."], "channels": [{"reaction": "Ir(C2H4)2Cp → Ir(C2H4)Cp + C2H4", "how": "a ligand leaves the metal", "products_less_the_molecule": {"enthalpy_at_298_K_kJ_per_mol": {"ωB97M-V": 202.1, "PBE0-D3(BJ)": 211.3, "r²SCAN-D4": 209.8, "ωB97M(2)": 217.5, "CCSD(T)": 205.6}, "agreement": "They agree on its sign, and span 15 kJ/mol, or 8% of ωB97M-V's.", "the_same_in_plane_waves": {"rev-vdW-DF2": 197.2, "r²SCAN+rVV10": 213.2, "optB88-vdW": 192.7, "RPBE": 148.3}, "spin–orbit_shift_within_those_kJ_per_mol (self-consistent two-component PBE0's)": -4.7, "PBE0-D3(BJ)_entropy_at_298_K_and_1_bar_J_per_mol_K": 168}, "ceiling_on_the_forward_rate_at_300_°C": {"log10_per_s_in_100_Pa_of_N2": {"ωB97M-V": 0.3, "PBE0-D3(BJ)": -0.6, "r²SCAN-D4": -0.4, "ωB97M(2)": -1.2, "CCSD(T)": -0.1}, "in_ωB97M-V": {"at_high_pressure": {"log10_per_s": 0.3, "Arrhenius_energy_kJ_per_mol": 200, "log10_of_the_prefactor_per_s": 18.5}, "log10_of_the_share_of_10_Pa_of_this_reactant_that_this_step_alone_would_split_at_equilibrium": -2.8}}}, {"reaction": "Ir(C2H4)2Cp → Ir(C2H4)2 + Cp", "how": "a ligand leaves the metal", "products_less_the_molecule": {"enthalpy_at_298_K_kJ_per_mol": {"ωB97M-V": 352.6, "PBE0-D3(BJ)": 353.3, "r²SCAN-D4": 335.7, "ωB97M(2)": 399.6, "CCSD(T)": 371.3}, "agreement": "They agree on its sign, and span 64 kJ/mol, or 18% of ωB97M-V's.", "the_same_in_plane_waves": {"rev-vdW-DF2": 343.7, "r²SCAN+rVV10": 340.7, "optB88-vdW": 324.9, "RPBE": 266.8}, "spin–orbit_shift_within_those_kJ_per_mol (self-consistent two-component PBE0's)": -25.5, "PBE0-D3(BJ)_entropy_at_298_K_and_1_bar_J_per_mol_K": 196}, "ceiling_on_the_forward_rate_at_300_°C": {"log10_per_s_in_100_Pa_of_N2": {"ωB97M-V": -12.1, "PBE0-D3(BJ)": -12.2, "r²SCAN-D4": -10.6, "ωB97M(2)": -16.4, "CCSD(T)": -13.8}, "in_ωB97M-V": {"at_high_pressure": {"log10_per_s": -12.1, "Arrhenius_energy_kJ_per_mol": 352, "log10_of_the_prefactor_per_s": 19.9}, "log10_of_the_share_of_10_Pa_of_this_reactant_that_this_step_alone_would_split_at_equilibrium": -8.9}}}], "these_channels_together": {"conditions": "10 Pa of the vapour in 100 Pa of N2. In ωB97M-V at 300 °C the fastest is Ir(C2H4)2Cp → Ir(C2H4)Cp + C2H4, which has only a ceiling. It's for single molecules, with no oligomer counted.", "fastest_of_them_at_300_°C": "the same in every method", "log10_of_the_ceiling_on_the_forward_rate_per_s": {"100 °C": {"ωB97M-V": -9.6, "PBE0-D3(BJ)": -10.8, "r²SCAN-D4": -10.6, "ωB97M(2)": -11.7, "CCSD(T)": -10.0}, "200 °C": {"ωB97M-V": -3.6, "PBE0-D3(BJ)": -4.6, "r²SCAN-D4": -4.5, "ωB97M(2)": -5.3, "CCSD(T)": -4.0}, "300 °C": {"ωB97M-V": 0.3, "PBE0-D3(BJ)": -0.6, "r²SCAN-D4": -0.4, "ωB97M(2)": -1.2, "CCSD(T)": -0.1}, "400 °C": {"ωB97M-V": 2.9, "PBE0-D3(BJ)": 2.2, "r²SCAN-D4": 2.3, "ωB97M(2)": 1.8, "CCSD(T)": 2.7}}, "spread_across_methods_in_powers_of_ten": {"100 °C": 2.2, "200 °C": 1.7, "300 °C": 1.4, "400 °C": 1.2}, "°C_at_which_the_ceiling_on_the_forward_rate_reaches_0.01_per_s": {"ωB97M-V": 235, "PBE0-D3(BJ)": 260, "r²SCAN-D4": 255, "ωB97M(2)": 275, "CCSD(T)": 245}, "°C_at_which_Ir(C2H4)2Cp → Ir(C2H4)Cp + C2H4_alone_would_split_1%_of_10_Pa_of_its_reactant_at_equilibrium": {"ωB97M-V": 355, "PBE0-D3(BJ)": 385, "r²SCAN-D4": 380, "ωB97M(2)": 400, "CCSD(T)": 365}}, "species": [{"species": "Ir(C2H4)2Cp", "spin_in_ωB97M-V": "singlet", "spins_relaxed_in_DFT": ["singlet"], "in_PBE0-D3(BJ)": {"ligands": [{"ligand": "C2H4", "count": 2, "distances_Å": {"Ir–C": [2.103, 2.108]}, "summed_bond_order": 1.17, "intrinsic_charge_e": -0.27}, {"ligand": "Cp", "count": 1, "distances_Å": {"Ir–C": [2.179, 2.225, 2.242, 2.252, 2.258]}, "summed_bond_order": 1.27, "intrinsic_charge_e": -0.34}], "centre's_charge_e": {"intrinsic": 0.87, "Bader": 0.6}, "dipole_moment_D": 1.59, "highest_filled_level_eV": -5.94, "orbital_gap_eV": 5.77, "zero_point_energy_kJ_per_mol": 509.5, "entropy_at_298_K_J_per_mol_K": 427, "atoms_Å": "Ir 0.000 0.000 0.000; C -0.810 0.593 -1.853; H -1.367 -0.174 -2.378; H -1.343 1.536 -1.780; C 0.614 0.601 -1.920; H 1.118 -0.170 -2.494; H 1.144 1.547 -1.914; C 0.911 -1.842 -0.425; H 1.527 -1.864 -1.316; H 1.406 -2.255 0.449; C -0.507 -1.958 -0.543; H -1.067 -2.472 0.232; H -0.946 -2.063 -1.529; C -0.905 1.672 1.219; H -1.640 2.358 0.829; C -1.179 0.437 1.856; H -2.155 0.027 2.060; C 0.078 -0.168 2.171; H 0.213 -1.110 2.681; C 1.124 0.729 1.776; H 2.182 0.580 1.918; C 0.509 1.854 1.171; H 1.019 2.705 0.748"}}, {"species": "Ir(C2H4)Cp", "spin_in_ωB97M-V": "singlet", "spins_relaxed_in_DFT": ["singlet", "triplet"], "in_PBE0-D3(BJ)": {"ligands": [{"ligand": "C2H4", "count": 1, "distances_Å": {"Ir–C": [2.056, 2.056]}, "summed_bond_order": 1.34, "intrinsic_charge_e": -0.43}, {"ligand": "Cp", "count": 1, "distances_Å": {"Ir–C": [2.1, 2.108, 2.197, 2.248, 2.251]}, "summed_bond_order": 1.9, "intrinsic_charge_e": -0.23}], "centre's_charge_e": {"intrinsic": 0.67, "Bader": 0.48}, "atoms_Å": "Ir 0.000 0.000 0.000; C -0.105 0.349 -2.023; H -0.102 -0.575 -2.603; H 0.563 1.098 -2.436; C -1.349 0.721 -1.373; H -2.201 0.052 -1.506; H -1.649 1.760 -1.279; C 1.832 -0.514 1.202; H 2.652 -1.126 0.868; C 1.654 0.870 0.975; H 2.341 1.531 0.470; C 0.402 1.279 1.616; H 0.027 2.290 1.660; C -0.170 0.143 2.238; H -1.086 0.102 2.801; C 0.650 -0.962 1.866; H 0.427 -1.995 2.090"}}, {"species": "C2H4", "spin_in_ωB97M-V": "singlet", "in_PBE0-D3(BJ)": {"bond_lengths_Å": {"C–H": [1.08], "C–C": [1.32]}, "atoms_Å": "C 0.000 0.000 0.000; H 0.339 -0.491 0.905; H 0.673 0.726 -0.442; C -1.177 -0.274 -0.539; H -1.516 0.216 -1.444; H -1.849 -1.000 -0.097"}}, {"species": "Ir(C2H4)2", "spin_in_ωB97M-V": "doublet", "spins_relaxed_in_DFT": ["doublet"], "in_PBE0-D3(BJ)": {"ligands": [{"ligand": "C2H4", "count": 2, "distances_Å": {"Ir–C": [2.107, 2.108]}, "summed_bond_order": 1.16, "intrinsic_charge_e": -0.2}], "centre's_charge_e": {"intrinsic": 0.39, "Bader": 0.28}, "atoms_Å": "Ir 0.000 0.000 0.000; C -0.971 -0.354 -1.837; H -1.228 0.592 -2.303; H -0.360 -1.008 -2.453; C -1.747 -0.873 -0.793; H -1.752 -1.938 -0.581; H -2.620 -0.338 -0.431; C 1.027 1.229 1.371; H 1.400 2.112 0.862; H 0.387 1.438 2.223; C 1.691 0.002 1.259; H 2.592 -0.089 0.660; H 1.579 -0.763 2.022"}}, {"species": "Cp", "spin_in_ωB97M-V": "doublet", "in_PBE0-D3(BJ)": {"bond_lengths_Å": {"C–H": [1.08], "C–C": [1.36, 1.37, 1.42, 1.44, 1.47]}, "atoms_Å": "C 0.000 0.000 0.000; H 0.212 0.166 -1.048; C 0.111 0.969 1.029; H 0.420 1.994 0.902; C -0.247 0.355 2.200; H -0.275 0.806 3.182; C -0.596 -1.044 1.906; H -0.916 -1.769 2.640; C -0.442 -1.245 0.572; H -0.614 -2.160 0.027"}}], "relaxed_again_in_plane_waves": {"method": "From the same search, relaxed in rev-vdW-DF2 with the spin held, and with vibrations by finite differences. Its entropy is harmonic, at 1 bar, with softer modes raised to 50 cm⁻¹.", "species": [{"species": "Ir(C2H4)2Cp", "in_rev-vdW-DF2": {"spin": "singlet", "entropy_at_298_K_J_per_mol_K": 428, "wavenumbers_cm⁻¹_(imaginary_as_negative)": "-37 -19 151 155 244 249 298 322 340 452 466 524 546 578 585 771 777 783 788 801 804 811 813 827 869 877 882 888 945 968 979 988 990 996 1035 1041 1097 1152 1168 1178 1185 1239 1325 1346 1392 1411 1419 1432 1462 1476 2998 3003 3004 3010 3061 3065 3084 3089 3128 3133 3144 3154 3159"}}]}, "notes_on_the_results": {"doubts": ["The energy of Ir(C2H4)2Cp → Ir(C2H4)2 + Cp by ωB97M(2) lies 46 kJ/mol outside the other functionals' 379 to 397 (all electronic). Either side may be wrong."]}, "run_times": ["search over shapes, conformers and spins, with the learned potential OrbMol-v2, 5 runs (6 to 23 atoms): 13 to 125 s each on 4 vCPUs (AMD EPYC, Intel Xeon).", "rev-vdW-DF2 relaxations and vibrations in plane waves, in the DFT code (23 atoms): 798 s on 16 vCPUs (AMD EPYC).", "single points in four functionals in plane waves, in the DFT code, 2 runs (23 atoms): 66 to 73 s each on 16 vCPUs (AMD EPYC).", "PBE0-D3(BJ) relaxations and vibrations, in the DFT code (23 atoms): 173 s on 16 vCPUs (AMD EPYC).", "single points in four functionals, with PBE0's charges and bond orders, in the DFT code (23 atoms): 144 s on 16 vCPUs (AMD EPYC).", "survey of the ways to fall apart, with the learned potential OrbMol-v2 (23 atoms): 53 s on 4 vCPUs (AMD EPYC).", "PBE0 single points without and with spin–orbit coupling, in the DFT code, 2 runs (17 to 23 atoms): 16 to 26 s each on 8 vCPUs (AMD EPYC, Intel Xeon).", "CCSD(T) in a triple-zeta basis, and MP2 in a quadruple-zeta one, in the DFT code (23 atoms): 30 s on one H200.", "PBE0-D3(BJ) relaxations and vibrations, in the DFT code, 2 runs (13 to 17 atoms): 351 to 480 s each on 8 vCPUs (AMD EPYC).", "single points in four functionals, with PBE0's charges and bond orders, in the DFT code, 2 runs (13 to 17 atoms): 293 to 584 s each on 8 vCPUs (AMD EPYC).", "CCSD(T) in a triple-zeta basis, and MP2 in a quadruple-zeta one, in the DFT code (17 atoms): 268 s on 32 vCPUs (AMD EPYC).", "single points in four functionals in plane waves, in the DFT code, 4 runs (6 to 17 atoms): 67 to 196 s each on 8 vCPUs (AMD EPYC, Intel Xeon).", "PBE0-D3(BJ) relaxations and vibrations, in the DFT code, 2 runs (6 to 10 atoms): 13 to 33 s each on 4 vCPUs (AMD EPYC).", "single points in four functionals, with PBE0's charges and bond orders, in the DFT code, 2 runs (6 to 10 atoms): 11 to 36 s each on 4 vCPUs (AMD EPYC).", "PBE0 single points without and with spin–orbit coupling, in the DFT code, 3 runs (6 to 13 atoms): 3 to 113 s each on 4 vCPUs (AMD EPYC).", "CCSD(T) in a triple-zeta basis, and MP2 in a quadruple-zeta one, in the DFT code (6 atoms): 8 s on 4 vCPUs (AMD EPYC).", "CCSD(T) in a triple-zeta basis, and MP2 in a quadruple-zeta one, in the DFT code (13 atoms): 738 s on 16 vCPUs (AMD EPYC).", "CCSD(T) in a triple-zeta basis, and MP2 in a quadruple-zeta one, in the DFT code (10 atoms): 84 s on 8 vCPUs (AMD EPYC)."]}